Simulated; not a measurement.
{"formula": "YScNiIr", "space_group": "F-43m", "property": "optical response and colour of a metal", "method": {"name": "r²SCAN", "program": "dft", "known_error": "In our tests on 21 metals, its reflectance near 633 nm missed the measured one by 4 percentage points in the median, but by 19 to 28 in copper, TiN and AuAl₂, and in an earlier test by 38 in VN."}, "notes": ["The spectrum is that of independent particles, without local fields or spin–orbit coupling. The free electrons' damping isn't calculated, but taken as 0.1 eV. The transitions between bands are smeared by 0.1 eV, and their lifetimes, which would smooth peaks and dips, are left out.", "A reflectance is a flat surface's at normal incidence, and the colour is that of its mirror reflection in daylight. They and ε are means over polarisations. The film is free-standing and has that mean ε, and the sunlight is AM1.5G. The sphere is far smaller than the wavelength, and a value for a range is a mean over photon energy. The dip is the lowest clear local minimum from 390 to 750 nm, and its place is only rough.", "The lowest plasmon is taken as the first energy at which ε₁ rises through zero with an ε₂ under 2, or under 5 if that zero is sharp. The strongest peak of energy loss can lie far higher. Over 8 eV ε₁ often grazes zero, so the plasmon can be many eV wide, and another zero could have counted. Its energy hasn't been tested against measurement."], "structure": {"cell": {"a": 6.591}, "sites": [["Y", "4a", 0, 0, 0], ["Sc", "4b", 0.5, 0.5, 0.5], ["Ni", "4c", 0.25, 0.25, 0.25], ["Ir", "4d", 0.75, 0.75, 0.75]], "relaxed_in": "r²SCAN", "starting_structure": "a calculated one from the Alexandria database"}, "values": {"unscreened_plasma_energy_of_free_electrons_eV": 5.46, "lowest_plasmon_eV": 12.61, "interband_onset_eV": null, "reflectance_percent": {"450 nm": 35, "550 nm": 37, "633 nm": 51, "650 nm": 53}, "permittivity_at_633_nm": {"ε1": -3.5, "ε2": 9.9}, "dip_in_reflectance": {"wavelength_nm": 480, "reflectance_percent": 34}, "interband_ε2": {"0.5 eV": 35, "0.75 eV": 50, "1 eV": 32, "1.25 eV": 18, "1.5 eV": 12, "2 eV": 9.1, "3 eV": 9.7, "5 eV": 10}, "plasmonic_quality_−ε1/ε2_at_633_nm": 0.35, "colour_CIELAB": {"L*": 69, "a*": 9, "b*": 7, "C*": 11}, "sunlight_absorbed_by_an_opaque_piece_percent": 42, "daylight_through_a_10_nm_film_percent": 45, "absorption_of_a_small_sphere_in_water_um2_per_um3": {"400 to 700 nm": 20, "700 to 1350 nm": 6.9}, "mean_interband_ε2_from_800_to_2500_nm": 31}, "ground_state": {"method": "r²SCAN", "program": "dft", "energy_above_hull_meV_per_atom": 72, "magnetic_order": "none"}, "notes_on_the_results": {"notes": ["The mean ε₁ first rises through zero at 2.22 eV, but with an ε₂ of 8.2 that is too damped to count as a plasmon. The lowest zero that is sharp, or has little loss, is the plasmon at 12.61 eV.", "Up to 8 eV, the mean ε₂ of the transitions between bands has local peaks of 56 at 0.7 eV, 15 at 3.8 eV and 10 at 6.0 eV. It is already over 1 at 0.3 eV, the lowest energy that is looked at, so no onset is given. A clear window, in which it stays under 1 just above the plasmon, is looked for only where the plasmon lies under 5 eV.", "Between 0.5 and 5 eV, a small sphere of it in water absorbs with its most prominent peak at 2.16 eV, where its cross-section for each volume is 25 μm² per μm³ and ε is −0.82 + 8.4i. By 5 eV that cross-section has risen further, to 50. The sphere's plasmon needs ε₁ near −3.5 and a small ε₂."]}, "run_times": {"this_property": ["r²SCAN single point with independent-particle optics (4 atoms, 1,024 k-points, 72 bands, k·p interpolation between the k-points): 31 s on 4 vCPUs (AMD EPYC)."]}}